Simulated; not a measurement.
{"formula": "YAcFe2O6", "space_group": "Cm", "property": "orbital make-up of the electronic states", "method": {"name": "r²SCAN+U (U = 2.5 eV on Fe), with Löwdin's projections of the states", "program": "our DFT code", "known_error": "In our tests on eleven compounds of Cr to Ni, VASP's U, which acts on other orbitals than our DFT code's, gave the d states 1 to 9 points more of the valence edge, in one made the lowest empty state another band's, and moved the d states' centre up by up to 0.4 eV and the anion's p down by up to 0.6 in the five where those were compared, while another choice of orbitals often changes a share by 10 to 60% of itself."}, "notes": ["Our DFT code projects the states on free atoms' orbitals, made orthogonal by Löwdin's method, and our own script averages over energy, so counts and shares are approximate.", "A shell's centre is the mean energy of the middle 80% of its filled states, over all its element's atoms, and its marks are the means around their 10% and 90% points. Its count includes its share of the bonds, so a formally empty shell has one too.", "What a shell has below the lowest energy that is counted, as in the 2s bands of N, O and F, is left out, so its count can be short.", "Energies are from the valence-band top, and states are counted down to −12 eV. A shell may have gaps between its marks, so its centre is a mean and needn't be a level. Weight in a distant band can pull a mark far out, and the centre too.", "The U lowers the filled states of the shell that it acts on and raises the empty ones, so these figures depend on its size.", "The shares of the highest filled and the lowest empty state are means over any states that are degenerate with them. Those within 0.3 eV can differ, since a flatter band nearby can outweigh that state.", "The rest of the states lies in shells that aren't named, such as most elements' outer s, or in no orbital, as between the atoms. Most metals' empty p shells aren't projected on, so their neighbours' counts and shares take in part of that weight.", "The d shells of Y and Ac are wide enough to take in part of the neighbours' states, so their weight in the filled states can be too high.", "The f shell of Ac is empty in the free atom, so its count is mixed in from other states, and its weight in the filled states depends much on the projection.", "The values leave out spin–orbit coupling.", "The remaining notes are on the crystal's structure and ground state.", "In our tests on oxides, the gap in r²SCAN with a U missed measured ones by 0.5 eV on average, and was about as often too wide as too narrow.", "r²SCAN+U can choose the wrong magnetic order, or give one to a crystal that really has none."], "values": {"filled_shells": {"Y 4d": {"electrons_per_atom": 1.1, "centre_eV": -3.01, "lower_mark_eV": -5.3, "upper_mark_eV": -1.4}, "Fe 3d": {"electrons_per_atom": 5.7, "centre_eV": -5.56, "lower_mark_eV": -6.7, "upper_mark_eV": -1.6}, "Ac 6d": {"electrons_per_atom": 1.1, "centre_eV": -3.2, "lower_mark_eV": -5.4, "upper_mark_eV": -1.5}, "Ac 5f": {"electrons_per_atom": 0.5, "centre_eV": -2.78, "lower_mark_eV": -5.5, "upper_mark_eV": -1.3}, "O 2p": {"electrons_per_atom": 5.0, "centre_eV": -2.59, "lower_mark_eV": -5.2, "upper_mark_eV": -0.9}}, "shares_within_0.3_eV_of_the_valence_band_top_percent": {"O 2p": 77, "Fe 3d": 18, "Y 4d": 1, "the rest": 3}, "shares_within_0.3_eV_of_the_conduction_band_bottom_percent": {"Fe 3d": 88, "O 2p": 8, "Y 4d": 1, "Ac 6d": 1, "Ac 5f": 1, "the rest": 1}, "shares_of_the_highest_filled_state_percent": {"O 2p": 80, "Fe 3d": 17, "the rest": 3}, "shares_of_the_lowest_empty_state_percent": {"Fe 3d": 88, "O 2p": 5, "Y 4d": 4, "Ac 6d": 2, "Ac 5f": 1, "the rest": 1}}, "structure": {"cell": {"a": 7.857, "b": 7.821, "c": 5.554, "beta": 134.84}, "sites": [["Y", "2a", 0, 0, 0], ["Fe", "4b", 0.0216, 0.2504, 0.5449], ["Ac", "2a", 0.5194, 0, 0.0468], ["O", "2a", 0.0212, 0, 0.4319], ["O", "2a", 0.5653, 0, 0.6561], ["O", "4b", 0.2553, 0.1932, 0.0528], ["O", "4b", 0.2876, 0.2935, 0.5758]], "relaxed_in": "r²SCAN+U (U = 2.5 eV on Fe)", "starting_structure": "a calculated one from the Alexandria database"}, "ground_state": {"method": "r²SCAN+U", "program": "our DFT code", "energy_above_hull_meV_per_atom": 47, "magnetic_order": "antiferromagnetic"}, "run_times": {"this_property": ["Our DFT code, r²SCAN+U single point with density of states (10 atoms, 7×7×7 k-mesh, 14×14×14 k-mesh for the density of states, spin-polarised): 5.8 min on 16 vCPUs (Intel Xeon)."]}}